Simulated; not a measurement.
{"formula": "CaAgW2O8", "space_group": "P-1", "property": "orbital make-up of the electronic states", "method": {"name": "r²SCAN, with Löwdin's projections of the states", "program": "our DFT code", "known_error": "In our tests on 61 crystals, our DFT code and VASP agreed within 0.05 eV on a centre and 1 point on a share nine times in ten, but another choice of orbitals often changes a share by 10 to 60% of itself, and typically moves a centre by 0.1 eV, or by 0.3 for an early metal's d and 0.7 for a metal's p."}, "notes": ["Our DFT code projects the states on free atoms' orbitals, made orthogonal by Löwdin's method, and our own script averages over energy, so counts and shares are approximate.", "A shell's centre is the mean energy of the middle 80% of its filled states, over all its element's atoms, and its marks are the means around their 10% and 90% points. Its count includes its share of the bonds, so a formally empty shell has one too.", "What a shell has below the lowest energy that is counted, as in the 2s bands of N, O and F, is left out, so its count can be short.", "Energies are from the valence-band top, and states are counted down to −12 eV. A shell may have gaps between its marks, so its centre is a mean and needn't be a level. Weight in a distant band can pull a mark far out, and the centre too.", "The shares of the highest filled and the lowest empty state are means over any states that are degenerate with them. Those within 0.3 eV can differ, since a flatter band nearby can outweigh that state.", "The rest of the states lies in shells that aren't named, such as most elements' outer s, or in no orbital, as between the atoms. Most metals' empty p shells aren't projected on, so their neighbours' counts and shares take in part of that weight.", "The empty d shell of Ca is projected on for the shares, and not for the counts.", "The d shell of Ca is wide enough to take in part of the neighbours' states, so its weight in the filled states can be too high.", "These states are calculated without spin–orbit coupling, which would split W 5d.", "The remaining notes are on the crystal's structure and ground state.", "r²SCAN can choose the wrong magnetic order, or give one to a crystal that really has none."], "caution": "The crystal's structure or ground state is in some doubt; see the notes after the results.", "structure": {"cell": {"a": 4.986, "b": 5.954, "c": 6.209, "alpha": 66.36, "beta": 69.02, "gamma": 88.78}, "sites": [["Ag", "1a", 0, 0, 0], ["Ca", "1e", 0.5, 0.5, 0], ["W", "2i", 0.2513, 0.8191, 0.4911], ["O", "2i", 0.1355, 0.1863, 0.3121], ["O", "2i", 0.235, 0.7578, 0.234], ["O", "2i", 0.2951, 0.536, 0.7071], ["O", "2i", 0.356, -0.0016, 0.6944]], "relaxed_in": "r²SCAN", "starting_structure": "a calculated one from the Alexandria database"}, "values": {"filled_shells": {"Ag 4d": {"electrons_per_atom": 9.4, "centre_eV": -3.15, "lower_mark_eV": -5.4, "upper_mark_eV": -1.4}, "W 5d": {"electrons_per_atom": 3.1, "centre_eV": -4.89, "lower_mark_eV": -6.3, "upper_mark_eV": -2.9}, "O 2p": {"electrons_per_atom": 4.9, "centre_eV": -3.29, "lower_mark_eV": -5.9, "upper_mark_eV": -1.4}}, "shares_within_0.3_eV_of_the_valence_band_top_percent": {"O 2p": 58, "Ag 4d": 33, "W 5d": 4, "the rest": 5}, "shares_within_0.3_eV_of_the_conduction_band_bottom_percent": {"O 2p": 45, "Ag 4d": 42, "W 5d": 7, "the rest": 7}, "shares_of_the_highest_filled_state_percent": {"O 2p": 64, "Ag 4d": 29, "W 5d": 3, "the rest": 4}, "shares_of_the_lowest_empty_state_percent": {"Ag 4d": 45, "O 2p": 39, "W 5d": 8, "the rest": 8}}, "ground_state": {"method": "r²SCAN", "program": "our DFT code", "energy_above_hull_meV_per_atom": 32, "magnetic_order": "antiferromagnetic"}, "notes_on_the_results": {"notes": ["The remaining notes are on the crystal's structure and ground state.", "Without a U, the gap in r²SCAN of a compound with moments on an open d shell can be several times too narrow."]}, "run_times": {"this_property": ["Our DFT code, r²SCAN single point with density of states, 2 runs (24 atoms, 144 k-points, 660-point k-mesh for the density of states, spin-polarised): 96 s to 1.7 min each on 16 vCPUs (AMD EPYC).", "Of these, the runs added for the analysis of the shells (methods run: r²SCAN) used 27 vCPU-minutes.", "Of these, the runs added for the analysis of the band edges (methods run: r²SCAN) used 26 vCPU-minutes.", "A calculation may also rest on runs that weren't added for it."]}}